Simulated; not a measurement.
{"formula": "Pb2ScInS5", "space_group": "Cmc2_1", "property": "relaxed structure and formation energy", "method": {"name": "r²SCAN", "program": "dft", "known_error": "On compounds other than oxides and halides in our tests, it missed measured formation enthalpies by 0.06 eV per atom and volumes by 1.6% on average. Its competing phases and elements may have used any of our builds. Put on one zero, their energies agreed within 0.13 meV per atom in nine of ten, but about one magnetic run in fifty ended in another state."}, "notes": ["A learned potential took the relaxation's first steps, and DFT finished it. No distortion of lower symmetry was looked for, except any that an order of spins or orbitals brings, so the crystal may be unstable against one.", "The values with spin–orbit coupling rest on a further run, with no atom moved. All the others leave it out. In our tests on four compounds of Pb, formation energies lay 0.12 eV per atom below measured enthalpies on average without the coupling, and 0.03 below with it.", "The hull is built from a list of measured and predicted phases of these elements, in the same method. Most of those were relaxed by a learned potential and then loosely by DFT, which in a few left the potential's cell as it was.", "In our tests the cohesive energies of 22 transition metals missed by 0.4 eV per atom on average, and a compound carries its elements' errors in proportion.", "Without spin–orbit coupling, which lowers free atoms of Tl, Pb, Bi and Po, the cohesive energy is too high.", "A label such as Pb1 counts that element's sites, in the structure's order.", "Our list of phases has no other structure of this formula, so none was compared.", "Without spin–orbit coupling, the gap in r²SCAN of a compound of Pb, Bi or Po can be far wider than the real one, as it is in PbTe and Bi₂Te₃.", "With spin–orbit coupling a gap in r²SCAN is usually too narrow, so it needn't be nearer the real one than the gap without."], "values": {"formation_energy_eV_per_atom": -1.106, "energy_above_hull_meV_per_atom": 18, "cohesive_energy_eV_per_atom": 4.09, "band_gap_eV": 1.9, "gap_is_direct": true, "least_direct_gap_eV": 1.9, "density_g_per_cm3": 5.59, "volume_Å3_per_atom": 24.24, "magnetic_order": "none", "formation_energy_with_spin_orbit_eV_per_atom": -1.051, "band_gap_with_spin_orbit_eV": 1.35, "least_direct_gap_with_spin_orbit_eV": 1.68, "dimensions_of_bonding": 3, "is_polar": true, "nearest_neighbours_Å": {"In–S": 2.4, "Sc–S": 2.54, "Pb–S": 2.78}, "neighbours": {"Pb1": "6 S (3 at 2.78 to 2.83 and 3 at 3.33 to 3.40 Å) [2 more S at 3.75 Å]", "Pb2": "7 S at 2.86 to 3.27 Å [1 more S at 3.60 Å]", "Sc": "6 S (1 at 2.54, 4 at 2.63 and 1 at 2.75 Å) [ScS₆ octahedron, angles 84 to 96°]", "In": "4 S (1 at 2.40, 2 at 2.46 and 1 at 2.53 Å) [InS₄, with angles of 98, 104, 105 and 123°]", "S1": "2 In at 2.46 Å (105° apart), 1 Sc at 2.75 Å and 1 Pb at 3.33 Å", "S2": "2 Sc at 2.63 Å and 3 Pb (1 at 2.83 and 2 at 3.06 Å)", "S3": "1 In at 2.53 Å, 2 Sc at 2.63 Å and 1 Pb at 3.20 Å", "S4": "1 Sc at 2.54 Å and 4 Pb (2 at 2.78 and 2 at 3.27 Å)", "S5": "1 In at 2.40 Å and 4 Pb (2 at 2.86 and 2 at 3.40 Å)"}, "shortest_distances_of_other_pairs_Å": {"Sc–In": 3.56, "Pb–Pb": 3.9, "Sc–Sc": 3.9, "In–In": 3.9, "Pb–Sc": 3.9}, "lowest_mixture_of_other_formulas": [{"formula": "PbIn2S4", "space_group": "Pnma", "share_of_atoms": 0.389, "formation_energy_eV_per_atom": -0.747, "structure_is_from": "the Materials Project"}, {"formula": "PbSc2S4", "space_group": "Pnma", "share_of_atoms": 0.389, "formation_energy_eV_per_atom": -1.764, "structure_is_from": "the Materials Project"}, {"formula": "PbS", "space_group": "Fm-3m", "share_of_atoms": 0.222, "formation_energy_eV_per_atom": -0.666, "structure_is_from": "the Materials Project"}], "energy_above_that_mixture_meV_per_atom": 18}, "structure": {"cell": {"a": 3.898, "b": 17.276, "c": 12.961}, "sites": [["Pb", "4a", 0, 0.1236, 0], ["Pb", "4a", 0, 0.133, 0.3532], ["Sc", "4a", 0, 0.2092, 0.6366], ["In", "4a", 0, 0.4497, 0.2248], ["S", "4a", 0, 0.0515, 0.6086], ["S", "4a", 0, 0.2873, 1.0007], ["S", "4a", 0, 0.3074, 0.2705], ["S", "4a", 0, 0.3559, 0.6507], ["S", "4a", 0, 0.4855, 0.8886]], "relaxed_in": "r²SCAN", "before_relaxation": {"source": "a calculated one from the Alexandria database", "space_group": "Cmc2_1", "cell": {"a": 3.911, "b": 17.259, "c": 13.079}, "sites": [["Pb", "4a", 0, 0.1194, 0], ["Pb", "4a", 0, 0.1352, 0.3512], ["Sc", "4a", 0, 0.2103, 0.6324], ["In", "4a", 0, 0.4496, 0.2229], ["S", "4a", 0, 0.0517, 0.6057], ["S", "4a", 0, 0.2861, 0.9971], ["S", "4a", 0, 0.3057, 0.2651], ["S", "4a", 0, 0.357, 0.6504], ["S", "4a", 0, 0.4864, 0.8875]]}}, "notes_on_the_results": {"notes": ["Through its 6 S, Pb1 shares edges with 4 Pb and 2 Sc, and corners with 6 Pb (Pb–S–Pb 117 to 166°), 1 Sc and 4 In. Through its 7 S, Pb2 shares faces with 2 Pb, edges with 2 Pb and 3 Sc, and corners with 6 Pb, 2 Sc and 3 In. Through its 6 S, Sc shares edges with 5 Pb, 2 Sc and 2 In, and corners with 3 Pb. Through its 4 S, In shares edges with 2 Sc, and corners with 7 Pb and 2 In (In–S–In 105°).", "The formation energy is relative to fcc Pb, hcp Sc (ferromagnetic in r²SCAN, unlike the real metal; the moments lower that metal by about 40 meV per Sc atom), tetragonal In and orthorhombic S₈.", "No moments survive from a start with parallel spins.", "The band gap is direct, at the zone-boundary point k = (0, 1, 0). Here k is in the reciprocal axes of the conventional cell."]}, "run_times": {"relaxation_and_ground_state": ["The learned potential PET-MAD, first guess at the structure, which DFT may not use (18 atoms): 16 s on 4 vCPUs (Intel Xeon).", "r²SCAN single point, 2 runs (18 atoms): 10 s (20 k-points) and 24 s (24 k-points, spin-polarised) on 4 vCPUs.", "r²SCAN relaxation (18 atoms, 24 k-points, 9 steps): 55 s on 4 vCPUs (Intel Xeon).", "r²SCAN relaxation (18 atoms, 120 k-points, 2 steps): 10 s on 16 vCPUs (AMD EPYC).", "r²SCAN single point with band energies (18 atoms, 24 k-points, bands at 48 k-points): 13 s on 16 vCPUs (AMD EPYC).", "r²SCAN single point with band energies, 2 runs (18 atoms, 24 k-points): 19 s (bands at 10 k-points) and 27 s (bands at 18 k-points) on 4 vCPUs (Intel Xeon).", "r²SCAN+SOC single point with band energies, 2 runs (18 atoms, 20 k-points): 11 s (with a search for the band edges over many further k-points) and 23 s (bands at 11 k-points) on 16 vCPUs.", "Together these used 25 vCPU-minutes."]}}